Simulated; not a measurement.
{"formula": "Na3Li5Cl8", "space_group": "R-3m", "property": "refractive index and optical absorption", "method": {"name": "r²SCAN by independent particles, moved to HSE06's gap, without excitons, local fields, phonons or spin–orbit coupling", "program": "dft", "known_error": "In our tests on 54 crystals with direct gaps over 1.2 eV, it missed the refractive index measured below the gap by 3% on average, while Abbe numbers were about a quarter too high, and absorption near the edge was often only half the measured."}, "notes": ["The onsets rest on HSE06's gap, which is too narrow in such halides, and leave out excitons, which lower a real edge and so take back part of that error. In our tests on five, that gap lay from 1.5 eV under the measured edge of absorption to 0.3 above it.", "The remaining notes are on the crystal's structure and ground state.", "The gap of a halide in r²SCAN is typically 25 to 35% too narrow, by our tests."], "structure": {"cell": {"a": 7.497, "c": 18.475}, "sites": [["Na", "9d", 0.5, 0, 0.5], ["Li", "3a", 0, 0, 0], ["Li", "3b", 0, 0, 0.5], ["Li", "9e", 0.5, 0, 0], ["Cl", "6c", 0, 0, 0.2569], ["Cl", "18h", 0.1622, 0.8378, 0.5878]], "relaxed_in": "r²SCAN", "starting_structure": "a calculated one from the Alexandria database"}, "values": {"refractive_index_at_long_wavelengths": 1.66, "electronic_permittivity": 2.75, "refractive_index_at_589_nm": 1.68, "birefringence_at_long_wavelengths": 0.001, "birefringence_at_589_nm": 0.001, "abbe_number": 51, "onset_of_direct_absorption_at_1_per_μm_eV": 7.15, "onset_above_band_gap_eV": 0.01, "onset_of_direct_absorption_at_10_per_μm_eV": 7.69, "direct_absorption_at_589_nm_per_μm": 0, "efficiency_of_an_ideal_solar_cell_0.5_μm_thick_by_direct_absorption_percent": 0.0}, "ground_state": {"method": "r²SCAN", "program": "dft", "energy_above_hull_meV_per_atom": 18, "magnetic_order": "none"}, "notes_on_the_results": {"notes": ["Every transition is moved up by 0.54 eV, which makes the least direct gap 7.14 eV, as in HSE06. That is also its band gap.", "The transition across r²SCAN's least direct gap, at Γ, is allowed: its Kane energy 2|p|²/m is 10.48 eV, as a mean over polarisations (10 across c and 11 along c). That is summed over the 3 transitions within about 0.03 eV of the lowest.", "Up to 14 eV, the mean ε₂, smoothed by 0.1 eV, has peaks of 5.9 at 10.3 eV and 6.5 at 11.9 eV."]}, "run_times": {"this_property": ["HSE06 single point with band energies (16 atoms, 16 k-points, bands at 3 k-points): 12 s on 16 vCPUs (Intel Xeon).", "r²SCAN single point with independent-particle optics (16 atoms, 4×4×4 k-mesh, 117 bands, k·p interpolation between the k-points): 54 s on 4 vCPUs (Intel Xeon).", "r²SCAN single point with independent-particle optics (16 atoms, 4×4×4 k-mesh, 1 k-point for the optics, 43 empty bands): 13 s on 4 vCPUs (Intel Xeon).", "Together these used 7.7 vCPU-minutes."]}}